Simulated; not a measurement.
{"formula": "BeZnSn2As4", "space_group": "I-4", "property": "Seebeck coefficient against doping and temperature", "of": {"carriers": "holes"}, "method": {"name": "Boltzmann equation at a constant relaxation time, on r²SCAN's bands with spin–orbit coupling", "program": "The DFT code and BoltzTraP2 26.3.1", "known_error": "In our tests on 18 doped crystals with gaps under 1 eV in r²SCAN, it missed 76 measured coefficients by 24 μV/K in the median, and nine in ten by under 100."}, "notes": ["BoltzTraP2 interpolated the bands from 262 k-points that symmetry leaves distinct, and misses further points near the edges by about 1 meV.", "Each mass is that of one parabolic band with as many holes and the same conductivity or Seebeck coefficient. Those are of the holes alone, and count the undoped crystal's own among them.", "The values without an axis are for grains of all orientations side by side.", "While one sign of carrier conducts, the coefficient depends on how the relaxation time changes with energy, and not on its length. The second set of values has scattering in proportion to the density of states, which in doped crystals missed measurements by more, nearly always falling short, and sometimes had the wrong sign.", "Doping only moves the Fermi level in the static crystal's bands, which is crude at 10²¹ per cm³. Phonon drag and polarons are left out, and whether the crystal can be so doped or so heated isn't calculated.", "The remaining notes are on the crystal's structure and ground state.", "With spin–orbit coupling a gap in r²SCAN is usually too narrow, so it needn't be nearer the real one than the gap without."], "caution": "Some of these results are doubtful; see the notes after them.", "values": {"net_doping_per_cm3": [1e+18, 1e+19, 1e+20, 1e+21], "seebeck_coefficient_microvolt_per_K": {"300 K": [398, 227, 98, 38], "600 K": [538, 346, 177, 73], "900 K": [363, 417, 237, 103]}, "seebeck_coefficient_with_scattering_by_density_of_states_microvolt_per_K": {"300 K": [255, 109, 47, 20], "600 K": [407, 226, 95, 36], "900 K": [-13, 292, 143, 52]}, "seebeck_coefficient_by_axis_microvolt_per_K": {"a": {"300 K": [392, 224, 98, 38], "600 K": [535, 343, 175, 73], "900 K": [334, 414, 236, 103]}, "c": {"300 K": [416, 236, 98, 38], "600 K": [545, 351, 180, 72], "900 K": [436, 422, 241, 103]}}, "conductivity_over_relaxation_time_1e18_per_ohm_m_s": {"300 K": [0.077, 0.72, 6.5, 56], "600 K": [0.067, 0.66, 6.3, 56], "900 K": [0.088, 0.63, 6.0, 55]}, "conductivity_over_relaxation_time_by_axis_1e18_per_ohm_m_s": {"a": {"300 K": [0.084, 0.77, 6.9, 57], "600 K": [0.071, 0.7, 6.6, 57], "900 K": [0.094, 0.65, 6.3, 57]}, "c": {"300 K": [0.063, 0.62, 5.9, 54], "600 K": [0.06, 0.59, 5.7, 53], "900 K": [0.076, 0.57, 5.6, 53]}}, "undoped_seebeck_coefficient_microvolt_per_K": {"600 K": -275, "900 K": -146}, "undoped_seebeck_coefficient_with_scattering_by_density_of_states_microvolt_per_K": {"600 K": -527, "900 K": -321}, "undoped_seebeck_coefficient_by_axis_microvolt_per_K": {"a": {"600 K": -312, "900 K": -190}, "c": {"600 K": -166, "900 K": -9}}, "undoped_conductivity_over_relaxation_time_1e18_per_ohm_m_s": {"600 K": 0.0031, "900 K": 0.07}, "undoped_conductivity_over_relaxation_time_by_axis_1e18_per_ohm_m_s": {"a": {"600 K": 0.0035, "900 K": 0.079}, "c": {"600 K": 0.0024, "900 K": 0.051}}, "undoped_carriers_of_each_sign_per_cm3": {"600 K": 1.5e+16, "900 K": 4.1e+17}, "fermi_level_below_the_valence_band_top_eV": {"300 K": [-0.04, 0.03, 0.14, 0.41], "600 K": [-0.16, -0.04, 0.11, 0.4], "900 K": [-0.3, -0.13, 0.07, 0.39]}, "conductivity_mass_in_electron_masses": {"300 K": [0.36, 0.39, 0.43, 0.5], "600 K": [0.42, 0.43, 0.45, 0.5], "900 K": [0.45, 0.45, 0.47, 0.51]}, "seebeck_mass_in_electron_masses": {"300 K": [0.48, 0.56, 0.76, 1.3], "600 K": [0.71, 0.73, 0.84, 1.3], "900 K": [0.87, 0.88, 0.95, 1.2]}, "highest_power_factor_over_relaxation_time_1e10_W_per_m_K2_s": {"300 K": 8.2, "600 K": 30, "900 K": 59}, "doping_at_that_power_factor_per_cm3": {"300 K": 1e+21, "600 K": 1e+21, "900 K": 1e+21}, "seebeck_coefficient_at_that_power_factor_microvolt_per_K": {"300 K": 38, "600 K": 73, "900 K": 103}, "with_a_coefficient_of_at_least_100_microvolt_per_K": {"highest_power_factor_over_relaxation_time_1e10_W_per_m_K2_s": {"300 K": 6.2, "600 K": 27}, "doping_at_that_power_factor_per_cm3": {"300 K": 9e+19, "600 K": 4e+20}, "seebeck_coefficient_at_that_power_factor_microvolt_per_K": {"300 K": 101, "600 K": 101}}, "gap_of_these_bands_eV": 0.69}, "structure": {"cell": {"a": 5.73, "c": 11.554}, "sites": [["Be", "2a", 0, 0, 0], ["Zn", "2c", 0, 0.5, 0.25], ["Sn", "2b", 0, 0, 0.5], ["Sn", "2d", 0, 0.5, 0.75], ["As", "8g", 0.2119, 0.2362, 0.1197]], "relaxed_in": "r²SCAN", "starting_structure": "a calculated one from the Open Quantum Materials Database"}, "ground_state": {"method": "r²SCAN", "program": "dft", "energy_above_hull_meV_per_atom": 5, "magnetic_order": "none"}, "notes_on_the_results": {"notes": ["The undoped crystal's own electrons and holes change the coefficient by 10 μV/K or more up to 10¹⁸ per cm³ at 900 K, and the second set's often at heavier doping and lower temperature too. Those values hang on the gap, and on giving electrons and holes the same relaxation time. r²SCAN usually makes a gap too narrow. HSE06 gives these bands a gap of 1.09 eV.", "The bands have a gap of 0.69 eV, against a gap of 0.80 eV without spin–orbit coupling.", "Within 0.3 eV of their top, the valence bands have maxima at Γ (one valley) and at Γ (one valley, 0.07 eV lower).", "The undoped values hang on the gap, and the coefficient above all on the assumption that electrons and holes have the same relaxation time. At 600 K they hold only for a perfect crystal, since a real one's defects can outnumber so few carriers. At 300 K the gap is too wide for the sums to give them.", "The highest power factor is sought among the dopings of 10¹⁷ to 10²¹ per cm³ that give the coefficient the carriers' own sign, and leave the Fermi level within 0.5 eV of the gap. At 300, 600 and 900 K it is still rising at one of those limits. At 300 and 600 K its coefficient is under 100 μV/K in size, so the carriers' own conduction of heat would leave a poor thermoelectric.", "The remaining notes are on the crystal's structure and ground state.", "At its size, the gap in r²SCAN is typically 20 to 40% too narrow, by our tests, and can be under half the real one."]}, "run_times": {"this_property": ["r²SCAN+SOC single point with band energies, 4 runs (8 atoms, 5×5×5 k-mesh): from 15 s (bands at 15 k-points) to 44 s (bands at 131 k-points) on 16 vCPUs (AMD EPYC), summing to 1.9 min.", "BoltzTraP2, band interpolation and Boltzmann transport (8 atoms, 16 bands, 262 irreducible k-points): 17 s on 4 vCPUs (Intel Xeon).", "BoltzTraP2, band interpolation and search for valleys (8 atoms, 16 bands, 262 irreducible k-points): 21 s on 4 vCPUs (Intel Xeon).", "Together these used 32 vCPU-minutes."]}}